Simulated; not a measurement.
{"reaction": "[WF₄(OH)(H₂O)] + H⁺ + e⁻ ⇌ [WF₄(H₂O)₂]", "what": "Reduction of W(V) with 4 × fluoride, at a net charge of 0, to W(IV), with a proton for each electron", "ligand": {"name": "fluoride", "as_a_neutral_molecule": "HF", "SMILES_without_its_movable_protons,_and_with_its_donors_numbered": "[F-:1]"}, "about": "An equilibrium in water at 25 °C and infinite dilution, of the sort that decides what wet etches, cleans and polishes dissolve and keep in solution. A complex here has one central atom, and is given in its lowest form found, with whatever number of bound waters that has. Ions and ligands are crossed to fill series, so many of these species would really precipitate, polymerise or react further, or form too slowly to be seen, and none of that is considered.", "series": ["Reduction of M(V) with 4 × fluoride, at a net charge of 0, to M(IV), with a proton for each electron", "Reduction of W(V) with 4 × L, at a net charge of 0, to W(IV), with a proton for each electron", "Reduction of W(V) with n × fluoride, at a net charge of 0, to W(IV), with a proton for each electron", "Reduction of W(V) with 4 × fluoride, at a net charge of q, to W(IV), with a proton for each electron"], "method": {"solvent": "There are two models of the water, both inside a continuum. The fuller one gives each solute 12 explicit outer waters, beyond any that are bound to its centre. The other has no outer waters. The continuum has no hydrogen bonds, and hydrates small or highly charged ions too weakly, so without outer waters a reaction that neutralises charge is often too favourable by many powers of ten.", "structures": "The learned potential OrbMol-v2, with a cheap continuum and corrections from DFT, searched the number of bound waters, the donors, the protons' places, the shape and the conformation. The lowest forms were then relaxed in B3LYP-D4 by PySCF, in C-PCM water with SMD's radii, with def2-SVP on H to F, def2-TZVP on heavier atoms (less the main groups' f functions), and diffuse functions on N, chalcogens and halogens. They were ranked by their free energy in ωB97M-V, the main method, less 8 kJ/mol for each bound water, which is our estimate of its gain from outer waters. The lowest was given outer waters, as were any close second and any likely form with one or two more bound waters, which may last only among outer ones. The lowest of those was then taken, by that method and the potential's vibrations, or by DFT's own where those were in doubt. It's used in every method. The model with no outer waters uses the form from which that cluster was begun, which needn't be its own lowest. Except under its clusters, a species is described below as it is with no outer waters.", "outer_waters": "The learned potential searched about 250 arrangements of the outer waters on that form, and B3LYP-D4 relaxed the whole of the likeliest cluster in which the solute keeps its protons and ligands. Its vibrations are from one-sided differences of DFT's forces, less the potential's estimate of their anharmonic error. A solute X has the chemical potential of X(H₂O)₁₂, less that of (H₂O)₁₂ at a twelfth of the liquid's concentration. One minimum so stands for the liquid's many arrangements. Bound waters may come off as it relaxes, which leaves more than 12 outer ones, and those further ones are subtracted at water's own chemical potential. The solute's conformation isn't searched again among the waters, so it may keep an inner hydrogen bond that they would really open. A free ligand, or an ion with only water's ligands, usually has the mean of two or three independent searches. Any CCSD(T) value with outer waters is ωB97M-V's, plus what CCSD(T) changes in the reaction without them, in which each proton is for this counted as H₃O⁺ less H₂O. There is none if a species has another form among the waters.", "free_energies": "All methods share the terms for nuclear motion: a rigid rotor with B3LYP-D4's unscaled harmonic vibrations, from differences of its forces, with Grimme's free-rotor entropy for modes under about 100 cm⁻¹. Small imaginary wavenumbers, which waters' nearly free turns often give, count as real. The terms include the spin's multiplicity and the symmetry number, which for a complex and its clusters is that of its donors on the nearest ideal polyhedron, halved if it's chiral and its ligand isn't. A linear complex has the whole molecule's, if that is larger. Other forms, conformers and orbital degeneracy aren't counted. Solutes are at 1 mol/L, and water is the pure liquid.", "stand_ins": "So it searched again, with a closed-shell element standing in for the centre, for the outer waters of [WF₄(OH)(H₂O)], and for the outer waters of [WF₄(H₂O)₂]. DFT relaxed both results with the real element, and the second was taken if it was clearly lower or a new form.", "further_searches": "DFT also relaxed a form of [WF₄(H₂O)₂] that was taken from a like ion or from a second search, and compared it with outer waters.", "energies": "Final energies are single points by PySCF, in the def2-TZVPD basis with density fitting, in SMD's continuum of water at 25 °C, with SMD18's radii for Br and I and at least 2 Å for each metal. Elements past Kr have def2's scalar-relativistic core potentials, and there is no other relativity, no spin–orbit coupling and no counterpoise correction. The second continuum is C-PCM, with 1.2 times the van der Waals radii (1.32 Å for H, and at least 2.4 Å for metals) and no surface tensions. The values in a vacuum are on the same structures. There most ions with two or more negative charges don't bind their last electrons, which only the basis holds in. Open shells are unrestricted. Several fillings of the centre's open shell were tried where its levels lie close.", "water": "With outer waters, a water molecule's chemical potential is the step from (H₂O)₁₂ to (H₂O)₁₃, by the means of about 16 searches of each. Without them, it's that of one molecule in the continuum, at 55.34 mol/L.", "electrons": "The electron is at the standard hydrogen electrode, with H₂ gas at 1 bar calculated in the same method.", "properties": "Charges, spins and Wiberg's bond orders are of ωB97M-V's orbitals in SMD, in intrinsic atomic orbitals that are built on the free atoms' Hartree–Fock orbitals. The frontier levels are that calculation's too, where the lowest empty one is often a diffuse state, and the dipole is about the centre of mass.", "tests": "Of 464 species that were searched again with twice the starts, 13 came out over 14 kJ/mol lower with outer waters, which is 2.5 powers of ten in a constant, and 13 as much higher. The largest fall was 25 kJ/mol. Of 925 searches of outer waters on ions that had several, 1 ended over 25 kJ/mol above their middle one, or the lower of two. Such a stray is left out, but wouldn't be noticed in a complex with a ligand, which nearly always has only one. In 189 reactions with no outer waters, ωB97M-V/def2-QZVPPD was 2.9 kJ/mol from the main method on average (4.2% of their free energies' mean size). In 189 reactions with no outer waters, ωB97M-V by Psi4 was 0.9 kJ/mol from the main method on average (1.3% of their free energies' mean size).", "runs": "The runs below include those on rival forms, whose warnings needn't apply to the forms that are used."}, "no_value_with_outer_waters": "No cluster of [WF₄(OH)(H₂O)] lasted in DFT: in 5 attempts, a hydroxide or hydronium ion split off.", "results": [{"model": "with no outer waters", "equation": "[WF₄(OH)(H₂O)] + H⁺ + e⁻ ⇌ [WF₄(H₂O)₂]", "known_error": "Against 76 potentials that were measured, or follow from measured constants, ωB97M-V's values with no outer waters were 0.47 V off on average (83% of their mean size), with a mean error of +0.43. The other methods' average misses were: PBE0-D3(BJ) 0.36, r²SCAN-D4 0.27, LC-ωPBE-D3(BJ) 0.44, CCSD(T) 0.29 (on 12). Between like-charged cases that differ only in the ion or the ligand, the 104 changes were off by 29% of their measured mean size, and 99% of the 83 of 0.2 V or more had the right sign. Within one oxidation state, the 46 changes were off by 18% of their measured mean size, and 100% of the 35 of 0.2 V or more had the right sign. The check of ωB97M-V, whose marks were 0.3 V, 50% and 85%, was missed. For the 4 with this case's charges, the mean error was +0.25. Too few have this ion or this ligand to give an error for those.", "standard potential against the hydrogen electrode, in V": {"ωB97M-V": -0.24, "PBE0-D3(BJ)": -0.34, "r²SCAN-D4": -0.61, "LC-ωPBE-D3(BJ)": -0.2}, "agreement": "The 4 methods agree in sign, and span 0.41, or 171% of ωB97M-V's value. They share the structures and the model of the water, whose errors aren't in that spread.", "in_another_continuum": {"ωB97M-V in C-PCM": -0.3}}], "change_per_unit_of_pH_V": -0.059, "free_energy's_parts_kJ_per_mol, with H₂ as the reductant": {"ωB97M-V energy in a vacuum": 2.5, "ωB97M-V SMD solvation": -13.8, "B3LYP-D4 nuclear motion, with spin and symmetry": 34.7, "total with no outer waters": 23.4}, "species": [{"species": "[WF₄(OH)(H₂O)]", "spin": "doublet", "spins_tried": ["doublet"], "ωB97M-V_⟨S²⟩": 0.753, "coordination_number": 6, "shape": "octahedral", "opposite_each_other": ["F and F", "F and H₂O", "F and OH"], "bonds_to_the_centre": [{"donor": "F", "B3LYP-D4_lengths_Å": [1.9, 1.915, 1.942, 1.945], "ωB97M-V_bond_orders": [0.68, 0.69, 0.62, 0.62]}, {"donor": "OH", "B3LYP-D4_lengths_Å": [1.813], "ωB97M-V_bond_orders": [1.18]}, {"donor": "H₂O", "B3LYP-D4_lengths_Å": [2.145], "ωB97M-V_bond_orders": [0.37]}], "ωB97M-V_charges_e": {"W": 2.18, "F, on average": -0.56, "OH": -0.19, "H₂O": 0.24}, "ωB97M-V_spin_on_the_centre": 0.89, "most_positive_proton": {"on": "O", "ωB97M-V_charge_e": 0.463, "B3LYP-D4_bond_length_Å": 0.97}, "ωB97M-V_levels_eV": {"highest filled": -8.654, "lowest empty": -0.348}, "ωB97M-V_dipole_D": 12.35, "ωB97M-V_SMD_solvation_energy_kJ_per_mol": -128.7, "B3LYP-D4_zero_point_energy_kJ_per_mol": 120.0, "symmetry_number": 1, "searched": {"relaxations by the learned potential": 176, "constitutions ranked by DFT": 9, "forms that DFT began to relax": 9}, "B3LYP-D4_harmonic_wavenumbers_cm⁻¹": "72 120 131 151 162 195 208 211 253 265 336 376 424 450 544 555 580 619 742 795 1597 3701 3774 3800", "B3LYP-D4_atoms_Å": "W 0.000 0.000 0.000; F -1.434 0.052 1.309; F 1.224 -0.108 -1.508; F -1.376 -0.068 -1.308; F 0.015 -1.911 0.129; O 1.310 0.365 1.198; O -0.230 2.109 -0.321; H 1.973 0.831 1.732; H 0.425 2.584 -0.863; H -0.462 2.683 0.431"}, {"species": "[WF₄(H₂O)₂]", "spin": "triplet", "spins_tried": ["triplet", "singlet"], "ωB97M-V_⟨S²⟩": 2.005, "coordination_number": 6, "shape": "octahedral", "opposite_each_other": ["F and F", "F and F", "H₂O and H₂O"], "bonds_to_the_centre": [{"donor": "F", "B3LYP-D4_lengths_Å": [1.949, 1.95, 1.95, 1.951], "ωB97M-V_bond_orders": [0.62, 0.62, 0.62, 0.62]}, {"donor": "H₂O", "B3LYP-D4_lengths_Å": [2.154, 2.155], "ωB97M-V_bond_orders": [0.38, 0.38]}], "ωB97M-V_charges_e": {"W": 1.93, "F, on average": -0.6, "H₂O, on average": 0.23}, "ωB97M-V_spin_on_the_centre": 1.8, "most_positive_proton": {"on": "O", "ωB97M-V_charge_e": 0.452, "B3LYP-D4_bond_length_Å": 0.974}, "ωB97M-V_levels_eV": {"highest filled": -8.041, "lowest empty": 0.381}, "ωB97M-V_dipole_D": 2.18, "ωB97M-V_SMD_solvation_energy_kJ_per_mol": -142.5, "B3LYP-D4_zero_point_energy_kJ_per_mol": 151.6, "symmetry_number": 8, "searched": {"relaxations by the learned potential": 352, "constitutions ranked by DFT": 14, "forms that DFT began to relax": 17}, "other_forms": [{"form": "[WF₄(H₂O)₂]", "spin": "triplet", "shape": "octahedral", "donors": {"F": 4, "H₂O": 2}, "free_energy_above_it_with_no_outer_waters_kJ_per_mol": {"ωB97M-V": 11.6, "PBE0-D3(BJ)": 11.1, "r²SCAN-D4": 11.4, "LC-ωPBE-D3(BJ)": 11.1}}, {"form": "[WF₄(H₂O)₃]", "spin": "triplet", "shape": "capped trigonal prismatic", "donors": {"F": 4, "H₂O": 3}, "free_energy_above_it_with_no_outer_waters_kJ_per_mol": {"ωB97M-V": 41.7, "PBE0-D3(BJ)": 46.1, "r²SCAN-D4": 35.6, "LC-ωPBE-D3(BJ)": 50.3}}, {"form": "[WF₄(H₂O)₂]", "spin": "singlet", "shape": "octahedral", "donors": {"F": 4, "H₂O": 2}, "free_energy_above_it_with_no_outer_waters_kJ_per_mol": {"ωB97M-V": 58.4, "PBE0-D3(BJ)": 73.1, "r²SCAN-D4": 81.0, "LC-ωPBE-D3(BJ)": 76.7}}], "B3LYP-D4_harmonic_wavenumbers_cm⁻¹": "85 103 122 133 142 148 168 170 172 209 244 397 412 489 507 532 534 535 609 726 749 1594 1604 3705 3708 3774 3775", "B3LYP-D4_atoms_Å": "W 0.000 0.000 0.000; F -0.997 0.722 -1.513; F 1.675 0.392 -0.921; F -1.672 -0.385 0.925; F 1.010 -0.728 1.501; O -0.118 -1.938 -0.934; O 0.053 1.919 0.979; H 0.193 -2.703 -0.418; H 0.273 -2.028 -1.822; H -0.678 2.533 0.786; H 0.874 2.438 0.904", "its_clusters_with_outer_waters": [{"hydrogen_bonds_given_to_the_outer_waters": 4, "hydrogen_bonds_taken_from_them": 2, "ωB97M-V_charge_on_them_e": 0.3, "B3LYP-D4_bonds_to_the_centre_Å": {"F": [1.94, 1.948, 1.951, 1.996], "H₂O": [2.129, 2.139]}, "ωB97M-V_chemical_potential_less_that_with_no_outer_waters_kJ_per_mol": -23.1}], "the_first_cluster's_B3LYP-D4_atoms_Å": "W 0.000 0.000 0.000; F -1.510 -0.231 -1.209; F 1.133 0.620 -1.448; F -1.162 -0.637 1.492; F 1.442 0.181 1.302; O 0.661 -1.989 -0.376; O -0.686 1.977 0.439; H 0.312 -2.643 0.298; H 0.429 -2.366 -1.285; H -1.685 2.076 0.356; H -0.454 2.278 1.370; O -0.671 0.073 4.024; H -0.996 -0.135 3.122; H -1.469 0.165 4.568; O -3.329 2.091 0.209; H -3.746 2.714 0.823; H -3.639 1.196 0.493; O -3.818 -0.530 0.971; H -4.391 -0.729 1.752; H -2.903 -0.527 1.315; O -0.070 -2.671 3.994; H -0.183 -1.700 4.116; H 0.765 -2.898 4.432; O -0.021 -2.948 -2.708; H -0.974 -3.210 -2.594; H 0.449 -3.768 -2.925; O -5.384 -1.346 3.073; H -5.137 -0.964 3.929; H -5.024 -2.272 3.087; O -0.044 2.612 2.937; H -0.239 1.789 3.442; H -0.612 3.293 3.330; O -4.336 -3.858 2.876; H -3.603 -3.945 3.532; H -3.891 -3.756 2.007; O -3.030 -3.263 0.415; H -2.119 -3.304 0.786; H -3.310 -2.327 0.503; O -2.346 -4.049 4.790; H -2.077 -4.966 4.950; H -1.515 -3.581 4.539; O -0.432 -3.597 1.428; H -0.271 -3.266 2.347; H -0.165 -4.529 1.431; O -2.637 -3.510 -2.291; H -2.925 -4.395 -2.558; H -2.804 -3.464 -1.316"}], "run_times": ["a search by a learned potential (OrbMol-v2, with a cheap continuum), with single points and forces by B3LYP-D4 in C-PCM water in PySCF, 3 runs (13 to 14 atoms): 144 to 184 s each on 8 vCPUs (AMD EPYC, Intel Xeon).", "relaxation of the likeliest forms by B3LYP-D4 in C-PCM water, in PySCF, 5 runs (11 to 14 atoms): 102 to 900 s each on 8 vCPUs (AMD EPYC, Intel Xeon).", "a search by a learned potential (OrbMol-v2, with a cheap continuum), with single points by B3LYP-D4 in C-PCM water in PySCF (3 atoms): 18 s on 8 vCPUs (AMD EPYC).", "relaxation of the likeliest forms by B3LYP-D4 in C-PCM water, in PySCF (3 atoms): 17 s on 4 vCPUs (AMD EPYC).", "vibrations by B3LYP-D4 in C-PCM water, in PySCF, 3 runs (2 to 11 atoms): 5 to 310 s each on 4 vCPUs (AMD EPYC).", "def2-TZVPD single points in PySCF, in four functionals in SMD water, and in ωB97M-V also in C-PCM and a vacuum, 16 runs (2 to 14 atoms): 5 to 469 s each on 4 vCPUs (AMD EPYC, Intel Xeon).", "vibrations by B3LYP-D4 in C-PCM water, in PySCF, 5 runs (10 to 14 atoms): 96 to 341 s each on 16 vCPUs (AMD EPYC, Intel Xeon).", "a search of outer waters by a learned potential (OrbMol-v2, with a cheap continuum), 3 runs (46 to 47 atoms): 678 to 1,273 s each on 32 vCPUs (AMD EPYC).", "relaxation with outer waters by B3LYP-D4 in C-PCM water, in PySCF, 6 runs (46 to 47 atoms): 1,085 to 3,747 s each on 16 vCPUs (AMD EPYC, Intel Xeon).", "a search of outer waters by a learned potential (OrbMol-v2, with a cheap continuum), with a closed-shell stand-in for the centre, 3 runs (46 to 47 atoms): 762 to 1,364 s each on 32 vCPUs (AMD EPYC, Intel Xeon).", "def2-TZVPD single points in PySCF, in three functionals in SMD water, 2 runs (47 atoms): 1,417 to 1,504 s each on 16 vCPUs (AMD EPYC, Intel Xeon).", "vibrations with outer waters by B3LYP-D4 in C-PCM water, in PySCF, 4 runs (47 atoms): 2,096 to 3,129 s each on 32 vCPUs (AMD EPYC, Intel Xeon).", "relaxation by B3LYP-D4 in C-PCM water, in PySCF (2 atoms): 17 s on 4 vCPUs (AMD EPYC)."]}